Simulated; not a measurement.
{"formula": "K3Mn2Cl9", "space_group": "C2/c", "property": "magnetic ground state among collinear orders", "method": {"name": "r²SCAN+U+rVV10 (U = 1.7 eV on Mn)", "program": "dft", "known_error": "On oxides and halides with a U in our tests, it told rightly whether a magnet has a net moment or is an antiferromagnet in 158 of 184, missed measured ordered moments by 0.3 μB on average, and gave an order to 10 of 11 that really have none. Its competing phases and elements may have used any of our builds. Put on one zero, their energies agreed within 0.13 meV per atom in nine of ten, but about one magnetic run in fifty ended in another state."}, "notes": ["The moments are spins alone, and a site's is that within a sphere whose radius is about 0.4 of its atom's shortest bond.", "A label such as Cl2 counts that element's sites, in the structure's order.", "In our tests on five chlorides and bromides, the gap in r²SCAN with a U was up to 1.5 eV too narrow."], "caution": "Some of these results are doubtful; see the notes after them.", "values": {"magnetic_order": "antiferromagnetic", "kind_of_order_is_decided_in_this_method": true, "net_moment_μB_per_formula_unit": 0.0, "site_moments_μB": {"Mn": [3.72, -3.72], "Cl2": [0.07, -0.07], "Cl5": [0.05, -0.05], "Cl4": [0.04, -0.04], "Cl3": [0.06, -0.06]}, "list_of_orders_from_another_structure_or_filling": [{"order": "parallel spins", "energy_meV_per_magnetic_atom": 0}, {"order": "spins opposed in none of the Mn–Mn pairs at 3.24 Å, none at 5.50 Å and 1/3 at 6.76 Å", "energy_meV_per_magnetic_atom": 33}, {"order": "the ground state's order (spins opposed in all of the Mn–Mn pairs at 3.24 Å, all at 5.50 Å and 1/3 at 6.76 Å)", "energy_meV_per_magnetic_atom": 43}, {"order": "spins opposed in all of the Mn–Mn pairs at 3.24 Å, none at 5.50 Å and 2/3 at 6.76 Å", "energy_meV_per_magnetic_atom": 43}]}, "structure": {"cell": {"a": 14.063, "b": 11.691, "c": 8.874, "beta": 101}, "sites": [["K", "4e", 0, 0.0898, 0.25], ["K", "8f", 0.1502, 0.4142, 0.0994], ["Mn", "8f", 0.0925, 0.2456, 0.6531], ["Cl", "4e", 0, 0.6051, 0.25], ["Cl", "8f", 0.0572, 0.1605, 0.9359], ["Cl", "8f", 0.0862, 0.3474, 0.4179], ["Cl", "8f", 0.1667, 0.0784, 0.6173], ["Cl", "8f", 0.2307, 0.325, 0.783]], "relaxed_in": "r²SCAN+U+rVV10 (U = 1.7 eV on Mn)", "starting_structure": "a calculated one from the Alexandria database"}, "ground_state": {"method": "r²SCAN+U+rVV10", "program": "dft", "energy_above_hull_meV_per_atom": 35}, "notes_on_the_results": {"notes": ["By their coarse meshes of k-points, the list's energies can be several meV off.", "The runs in the list of orders had another structure, spin state or filling of the orbitals than the ground state, so their energies don't measure the coupling of its spins.", "The crystal's relaxation began in space group R-3c with 28 atoms in the primitive cell, and didn't keep that symmetry.", "Spins are opposed in all of the Mn–Mn pairs at 3.38 Å. The spins form alternating (012) layers, 2.0 Å apart.", "This is the lowest state found from 14 collinear starts. The list's distances and energies, per Mn, are from rougher runs with fewer k-points, on the structure to which parallel spins first relaxed. With the two compared states relaxed and with the full k-points, this state lies 2.8 meV per Mn below parallel spins. The list leaves out further states, from +44 up.", "This order ends lower than in the list, after a relaxation that strains the crystal by up to 4.4% and shifts atoms by up to 0.43 Å.", "Parallel spins gain 105 meV per Mn on leaving the crystal's symmetry, under which the electrons share a degenerate level's orbitals equally. That comes from filling some of those orbitals rather than others, together with the distortion, and mostly from the filling if the atoms hardly move. The comparison of the orders allows for it.", "The electrons with a U may settle in several states, and this is the lowest that a search found in this cell."]}}